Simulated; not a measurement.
{"formula": "Sc3Cu2Ga9", "space_group": "Immm", "property": "electric field gradients and quadrupole couplings", "method": {"name": "r²SCAN", "program": "dft", "known_error": "In our tests on 74 crystals, 83 quadrupole couplings of various elements lay typically 10% from the measured ones, and within 25% four times in five, though small ones can be far off."}, "notes": ["The gradients are for atoms at rest. Vzz is the tensor's principal value of largest size. A coupling is the size of eQVzz/h, for the isotope's tabulated quadrupole moment Q (Stone, IAEA, INDC(NDS)-0833, 2021). A site's number counts its element's sites in the structure's order."], "caution": "Some of these results are doubtful; see the notes after them.", "structure": {"cell": {"a": 4.007, "b": 9.767, "c": 11.736}, "sites": [["Sc", "2a", 0, 0, 0], ["Sc", "4i", 0, 0, 0.3168], ["Cu", "4h", 0, 0.2082, 0.5], ["Ga", "2d", 0.5, 0, 0.5], ["Ga", "8l", 0, 0.2828, 0.1336], ["Ga", "8l", 0, 0.3748, 0.3423]], "relaxed_in": "r²SCAN", "starting_structure": "a calculated one from the Alexandria database"}, "values": {"sites": {"Sc1": {"Vzz_1e21_V_per_m2": 1.68, "asymmetry": 0.57, "isotope": "45Sc", "quadrupole_coupling_size_MHz": 8.94, "highest_NQR_line_MHz": 1.85}, "Sc2": {"Vzz_1e21_V_per_m2": -1.29, "asymmetry": 0.89, "isotope": "45Sc", "quadrupole_coupling_size_MHz": 6.87, "highest_NQR_line_MHz": 1.35}, "Cu": {"Vzz_1e21_V_per_m2": -0.54, "asymmetry": 0.17, "Vzz_axis": "along b", "isotope": "63Cu", "quadrupole_coupling_size_MHz": 2.87, "highest_NQR_line_MHz": 1.44}, "Ga1": {"Vzz_1e21_V_per_m2": 5.01, "asymmetry": 0.72, "isotope": "69Ga", "quadrupole_coupling_size_MHz": 20.7, "highest_NQR_line_MHz": 11.2}, "Ga2": {"Vzz_1e21_V_per_m2": 5.1, "asymmetry": 0.07, "isotope": "69Ga", "quadrupole_coupling_size_MHz": 21.1, "highest_NQR_line_MHz": 10.5}, "Ga3": {"Vzz_1e21_V_per_m2": 2.28, "asymmetry": 0.28, "isotope": "69Ga", "quadrupole_coupling_size_MHz": 9.44, "highest_NQR_line_MHz": 4.78}}}, "ground_state": {"method": "r²SCAN", "program": "dft", "energy_above_hull_meV_per_atom": 26, "magnetic_order": "none"}, "notes_on_the_results": {"notes": ["By Löwdin's projections, Cu's d orbitals hold 9.68 electrons, and dxy + dx²−y² − (dxz + dyz)/2 − dz² is −0.03, with z along the axis of Vzz. These counts move charge from anions to cations, so they compare only between sites with like neighbours, and to about 0.03 electron. A positive imbalance makes Vzz more positive, but uneven p orbitals, which aren't counted, often outweigh it.", "At Sc1, Sc2, Ga1, Ga2 and Ga3, a coarser mesh of k-points may change the gradient by up to a quarter, or by 0.04 × 10²¹ V/m² where it is small.", "Where the asymmetry is near 1, Vzz's sign and axis say little."]}, "run_times": {"this_property": ["r²SCAN single point with electric field gradients, 2 runs (14 atoms): 18 s (375 k-points) and 28 s (864 k-points) on 16 vCPUs (Intel Xeon).", "r²SCAN single point (14 atoms, 375 k-points): 20 s on 16 vCPUs (Intel Xeon).", "Together these used 18 vCPU-minutes."]}}